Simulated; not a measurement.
{"formula": "Tl4SrU3O12", "space_group": "Im-3m", "property": "refractive index and optical absorption", "method": {"name": "r²SCAN with spin–orbit coupling, by independent particles, with the shift that would give HSE06's gap without the coupling, and without excitons, local fields or phonons", "program": "dft", "known_error": "In our tests it missed 15 measured gaps of compounds of Tl, Pb or Bi by 0.4 eV on average, mostly too low, and eight refractive indices were 4% too high."}, "notes": ["Each transition is smeared by 0.1 eV, which limits how well an onset is placed.", "The remaining notes are on the crystal's structure and ground state.", "Where empty 5f levels set the gap, that in r²SCAN can be far narrower than a hybrid functional's, and we haven't tested it against measurement.", "With spin–orbit coupling a gap in r²SCAN is usually too narrow, so it needn't be nearer the real one than the gap without."], "caution": "Some of these results are doubtful; see the notes after them.", "values": {"refractive_index_at_long_wavelengths": 2.23, "electronic_permittivity": 4.99, "refractive_index_at_589_nm": 2.32, "abbe_number": 18, "onset_of_direct_absorption_at_1_per_μm_eV": 3.3, "onset_above_band_gap_eV": 0.4, "onset_of_direct_absorption_at_10_per_μm_eV": 3.88, "direct_absorption_at_589_nm_per_μm": 0, "efficiency_of_an_ideal_solar_cell_0.5_μm_thick_by_direct_absorption_percent": 2.1}, "structure": {"cell": {"a": 8.762}, "sites": [["Tl", "8c", 0.25, 0.25, 0.25], ["Sr", "2a", 0, 0, 0], ["U", "6b", 0, 0.5, 0.5], ["O", "12d", 0.25, 0, 0.5], ["O", "12e", 0.2801, 0, 0]], "relaxed_in": "r²SCAN", "starting_structure": "a calculated one from the Alexandria database"}, "ground_state": {"method": "r²SCAN", "program": "dft", "energy_above_hull_meV_per_atom": 7, "magnetic_order": "none"}, "notes_on_the_results": {"notes": ["Every transition is moved up by 1.37 eV, which without the coupling would make the least direct gap 3.49 eV, as in HSE06. The coupling narrows r²SCAN's least direct gap by 0.31 eV, to 1.81 eV, which the shift makes 3.18 eV. It narrows r²SCAN's band gap by 0.36 eV, and the same change turns the 3.26 eV in HSE06 into 2.89 eV. The calculated cell is nearly 4 copies of a smaller one, whose bands it folds together, so the least direct gap here may be an indirect gap of that smaller cell.", "Up to 10 eV, the mean ε₂, smoothed by 0.1 eV, has a peak of 6.7 at 7.4 eV.", "Sunlight (AM1.5G) offers 2.5 mA/cm² above the band gap of 2.89 eV, of which a film 500 nm thick on a mirror, with no reflection at its front, absorbs 0.9 by direct transitions. With only the radiative loss of a perfect absorber with that gap, a film's efficiency would be 2.1%.", "Without the coupling, by the same functional and shift, absorption would reach 1 per μm at 3.58 eV, which is 0.32 eV above its band gap of 3.26 eV; the index at 589 nm would be 2.31; the Abbe number would be 19.2; a film's efficiency would be 0.9%.", "With an empty 5f shell, the real absorption can begin far under HSE06's gap. UO₃'s begins about 1 eV under it (Wei et al., Chem. Sci. 16, 6744, 2025), and uranyl salts absorb from 2.5 eV (Skrodzki et al., Sci. Rep. 8, 11629, 2018), though our HSE06 gives UO₂F₂ a gap of 5.0 eV. r²SCAN misplaces the f levels of uranium, so the transitions from or to them are unreliable."]}, "run_times": {"this_property": ["HSE06 single point with band energies (20 atoms, 3×3×3 k-mesh, bands at 3 k-points): 64 s on 16 vCPUs (Intel Xeon).", "r²SCAN+SOC single point with band energies (20 atoms, 3×3×3 k-mesh, with a search for the band edges over many further k-points): 14 s on 16 vCPUs (Intel Xeon).", "r²SCAN+SOC single point with independent-particle optics (20 atoms, 4×4×4 k-mesh, 24×24×24 k-mesh for the optics, 218 empty bands): 83 min on 32 vCPUs (Intel Xeon).", "r²SCAN single point with independent-particle optics (20 atoms, 4×4×4 k-mesh, 24×24×24 k-mesh for the optics, 197 bands): 4.7 min on 16 vCPUs (Intel Xeon).", "r²SCAN single point with independent-particle optics (20 atoms, 4×4×4 k-mesh, 197 bands, k·p interpolation between the k-points): 95 s on 4 vCPUs (Intel Xeon).", "Together these used 46 vCPU-hours."]}}